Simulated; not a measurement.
{"formula": "Y3Zn3Al2", "space_group": "Cmcm", "property": "surface energy and work function", "of": {"face": "(0 0 1)", "terminations": ["Y, with Al at 0.25 Å beneath it as cut", "YZn, with Y at 2.00 Å beneath it as cut"]}, "method": {"name": "r²SCAN on a slab", "program": "dft", "known_error": "In our r²SCAN tests on four faces of Fe and Ni, work functions were 0.25 to 1.0 eV too low, and Fe's mean surface energy matched measurement; other magnets' are untested."}, "notes": ["The slab was started in the crystal's magnetic order, and no other was tried at the face.", "The surface stress is rough: in our test on one face of a metal, it went from 0.8 to 1.9 N/m with the mesh and the thickness.", "The cut breaks 12.8 Y–Y (3.67 to 3.75 Å), 12.8 Y–Zn (3.07 to 3.09 Å), 8.5 Y–Al (3.24 Å) and 4.3 Zn–Al (2.65 Å) bonds per nm², for the two new faces together.", "The slab's two sides differ, so its energy and stress are their means, and any pair of numbers is in the order of the terminations.", "The slab is bare and stoichiometric. A learned potential (PET-OMat) chose its cut and starting positions, from which r²SCAN relaxed it, with its middle held. A reconstruction may have been missed, and no other thickness was tried."], "caution": "The crystal's structure or ground state is in some doubt; see the notes after the results.", "structure": {"cell": {"a": 4.353, "b": 10.776, "c": 14.467}, "sites": [["Y", "4c", 0, 0.13, 0.25], ["Y", "8f", 0, 0.4154, 0.1119], ["Zn", "4c", 0, 0.8371, 0.25], ["Zn", "8f", 0, 0.1099, 0.0367], ["Al", "8f", 0, 0.2917, 0.5943]], "relaxed_in": "r²SCAN", "starting_structure": "a calculated one from the Alexandria database", "slab": {"atoms": 16, "thickness_A": 14.5, "surface_cell": {"a": 4.35, "b": 5.81, "gamma": 68.0}}}, "values": {"mean_surface_energy_J_per_m2": 1.18, "work_function_eV": [3.13, 3.11], "mean_tensile_surface_stress_averaged_over_directions_N_per_m": 1.0, "outer_atoms_move_out_from_slab_middle_A": [{"Y": -0.15}, {"Y": 0.0, "Zn": -0.08}]}, "ground_state": {"method": "r²SCAN", "program": "dft", "energy_above_hull_meV_per_atom": 11, "magnetic_order": "ferromagnetic", "kind_of_order_is_decided_in_this_method": false}, "notes_on_the_results": {"notes": ["The remaining notes are on the crystal's structure and ground state.", "The magnetic order is undecided, since a rougher run with opposed spins, which are slight within the atomic spheres, ended near or below parallel spins and wasn't followed up. DFT often gives a metal weak moments that the real one lacks, so this one's may not be real."]}, "run_times": {"this_property": ["The learned potential PET-OMat, first guess at the structure, which DFT may not use (16 atoms): 9 s on 4 vCPUs (AMD EPYC).", "The learned potential PET-OMat, screening and relaxations of candidate slabs, 3 runs (at most 96 atoms): from 56 s (1 face) to 5.4 min (14 faces) on 16 vCPUs (AMD EPYC), summing to 7.4 min.", "r²SCAN relaxation in a fixed cell, 3 runs (spin-polarised, cell with vacuum): from 50 s (16 atoms, 81 k-points, 4 steps) to 3.3 min (80 atoms, 12 k-points, 5 steps) on 16 vCPUs (AMD EPYC), summing to 5.5 min.", "r²SCAN single point, 6 runs (spin-polarised): from 62 s (16 atoms, 676 k-points) to 6.0 min (80 atoms, 24 k-points, cell with vacuum) on 16 vCPUs, summing to 12 min.", "Together these used 6.7 vCPU-hours.", "These runs were for 3 cuts of its faces together."]}}